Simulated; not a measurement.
{"formula": "CaAg9In2", "space_group": "R-3m", "property": "relaxed structure and formation energy", "method": {"name": "r²SCAN", "program": "dft", "known_error": "On alloys and other crystals with few anions or none in our tests, it missed measured formation enthalpies by 0.05 eV per atom and volumes by 1.5% on average. Its competing phases and elements may have used any of our builds. Put on one zero, their energies agreed within 0.13 meV per atom in nine of ten, but about one magnetic run in fifty ended in another state."}, "notes": ["A learned potential took the relaxation's first steps, and DFT finished it. No distortion of lower symmetry was looked for, except any that an order of spins or orbitals brings, so the crystal may be unstable against one.", "The hull is built from a list of measured and predicted phases of these elements, in the same method. Most of those were relaxed by a learned potential and then loosely by DFT, which in a few left the potential's cell as it was.", "In our tests the cohesive energies of 22 transition metals missed by 0.4 eV per atom on average, and a compound carries its elements' errors in proportion.", "The states at the Fermi level are averaged over about 0.1 eV.", "A label such as Ag1 counts that element's sites, in the structure's order.", "The formation energy is relative to fcc Ca, fcc Ag and tetragonal In.", "Our list of phases has no other structure of this formula, so none was compared."], "structure": {"cell": {"a": 5.571, "c": 27.127}, "sites": [["Ca", "3a", 0, 0, 0], ["Ag", "3b", 0, 0, 0.5], ["Ag", "6c", 0, 0, 0.3338], ["Ag", "18h", 0.1645, 0.8355, 0.2481], ["In", "6c", 0, 0, 0.1416]], "relaxed_in": "r²SCAN", "before_relaxation": {"source": "a calculated one from the Alexandria database", "space_group": "R-3m", "cell": {"a": 5.61, "c": 27.668}, "sites": [["Ca", "3a", 0, 0, 0], ["Ag", "3b", 0, 0, 0.5], ["Ag", "6c", 0, 0, 0.3336], ["Ag", "18h", 0.1648, 0.8352, 0.2484], ["In", "6c", 0, 0, 0.1423]]}}, "values": {"formation_energy_eV_per_atom": -0.071, "energy_above_hull_meV_per_atom": 78, "cohesive_energy_eV_per_atom": 2.8, "band_gap_eV": 0.0, "states_at_fermi_level_per_eV_per_atom": 0.29, "unenhanced_sommerfeld_coefficient_mJ_per_K2_per_mol_of_atoms": 0.68, "density_g_per_cm3": 8.48, "volume_Å3_per_atom": 20.25, "magnetic_order": "none", "dimensions_of_bonding": 3, "is_polar": false, "nearest_neighbours_Å": {"Ag–Ag": 2.75, "Ag–In": 3.18, "Ca–Ag": 3.22}, "neighbours": {"Ca": "18 Ag (6 at 3.22 and 12 at 3.62 Å) and 2 In at 3.84 Å", "Ag1": "6 Ag at 2.75 Å and 6 In at 3.29 Å [icosahedron]", "Ag2": "9 Ag (6 at 2.82 and 3 at 3.22 Å) and 3 Ca at 3.22 Å", "Ag3": "7 Ag (3 at 2.75 and 4 at 2.82 Å), 3 In (2 at 3.18 and 1 at 3.30 Å) and 2 Ca at 3.62 Å [distorted icosahedron]", "In": "12 Ag (6 at 3.18, 3 at 3.29 and 3 at 3.30 Å), 3 In at 3.49 Å and 1 Ca at 3.84 Å"}, "lowest_mixture_of_other_formulas": [{"formula": "Ag", "share_of_atoms": 0.75}, {"formula": "CaIn2", "space_group": "P6_3/mmc", "share_of_atoms": 0.25, "formation_energy_eV_per_atom": -0.594, "structure_is_from": "the Materials Project"}], "energy_above_that_mixture_meV_per_atom": 78}, "notes_on_the_results": {"notes": ["No lower state came from starting with parallel spins."]}, "run_times": {"relaxation_and_ground_state": ["The learned potential PET-MAD, first guess at the structure, which DFT may not use (12 atoms): 10 s on 4 vCPUs (AMD EPYC).", "r²SCAN single point, 5 runs (12 atoms): from 11 s (32 k-points, spin-polarised) to 38 s (392 k-points) on 4 vCPUs, summing to 1.8 min.", "r²SCAN relaxation, 2 runs (12 atoms, 5 steps): 12 s (196 k-points) and 23 s (392 k-points) on 16 vCPUs (Intel Xeon).", "r²SCAN single point with band energies (12 atoms, 196 k-points, bands at 98 k-points): 14 s on 16 vCPUs (Intel Xeon).", "Together these used 21 vCPU-minutes."]}}